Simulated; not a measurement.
{"formula": "RhAsS", "space_group": "Pmn2_1", "property": "electric field gradients and quadrupole couplings", "method": {"name": "r²SCAN", "program": "dft", "known_error": "In our tests on 74 crystals, 83 quadrupole couplings of various elements lay typically 10% from the measured ones, and within 25% four times in five, though small ones can be far off."}, "notes": ["The gradients are for atoms at rest. Vzz is the tensor's principal value of largest size. A coupling is the size of eQVzz/h, for the isotope's tabulated quadrupole moment Q (Stone, IAEA, INDC(NDS)-0833, 2021)."], "caution": "The crystal's structure or ground state is in some doubt; see the notes after the results.", "values": {"sites": {"Rh": {"Vzz_1e21_V_per_m2": 1.82, "asymmetry": 0.54}, "As": {"Vzz_1e21_V_per_m2": 24.3, "asymmetry": 0.1, "Vzz_axis": "towards a neighbouring S", "isotope": "75As", "quadrupole_coupling_size_MHz": 183, "highest_NQR_line_MHz": 91.6}, "S": {"Vzz_1e21_V_per_m2": 8.49, "asymmetry": 0.73, "isotope": "33S", "quadrupole_coupling_size_MHz": 14.3, "highest_NQR_line_MHz": 7.73}}}, "structure": {"cell": {"a": 3.661, "b": 4.742, "c": 5.816}, "sites": [["Rh", "2a", 0, 0.247, 0], ["As", "2a", 0, 0.452, 0.3806], ["S", "2a", 0, 0.0611, 0.6187]], "relaxed_in": "r²SCAN", "starting_structure": "a calculated one from the Alexandria database"}, "ground_state": {"method": "r²SCAN", "program": "dft", "energy_above_hull_meV_per_atom": 33, "magnetic_order": "none"}, "notes_on_the_results": {"notes": ["Among the atoms of As, Vzz lies along 2 different directions.", "By Löwdin's projections, As's p orbital along the axis of Vzz holds 0.85 electrons, and the two across it 1.19 each on average. These counts move charge from anions to cations, so they compare only between sites with like neighbours, and to about 0.03 electron. In our tests such counts followed large changes of a gradient, but not always those of about 10%.", "The remaining notes are on the crystal's structure and ground state.", "The crystal lies 33 meV per atom above another structure of this formula, one built by analogy with a form of CoAsS, in space group Pca2_1.", "In r²SCAN, a gap as narrow as this crystal's is often half the real one, or less."]}, "run_times": {"this_property": ["r²SCAN single point with electric field gradients (6 atoms, 400 k-points): 14 s on 4 vCPUs (AMD EPYC).", "r²SCAN single point (6 atoms, 400 k-points): 18 s on 4 vCPUs (AMD EPYC).", "Together these used 2.1 vCPU-minutes."]}}